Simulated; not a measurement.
{"formula": "Mg5ZnSn4", "space_group": "P4/mmm", "property": "Bader charges", "method": {"name": "r²SCAN, with Bader's analysis of the density", "program": "our DFT code", "known_error": "In our tests on over 100 crystals, our DFT code's and VASP's mean charges of an element differed by 0.01 e in the median, and by about 0.3 e at most, in perchlorates, where our DFT code's match a calculation with all the electrons."}, "notes": ["Sites are numbered by element in the order of the structure's list, and are given only where an element's atoms differ by 0.05 e or more.", "A Bader charge is not an oxidation state: in a salt it's usually smaller, and in an alloy it also counts how the atoms share the space.", "Our own script averages the atoms' charges, and gives any maximum of the density on a bond between two like atoms of a non-metal or metalloid to those atoms.", "Electrons between the atoms, as in an electride, count as an atom's unless the density has a maximum there.", "The values leave out spin–orbit coupling.", "The remaining notes are on the crystal's structure and ground state.", "r²SCAN puts grey tin, the reference for Sn, about 0.1 eV per atom too far below white tin, the metal (against the real difference in Mehl et al., arXiv:2010.07168). So a metal's formation energy can be about 0.1 eV too high for each Sn atom, as our fit to measured intermetallics also finds, with a wide scatter. That changes its energy above the hull only where elemental Sn is a competing phase."], "caution": "The crystal's structure or ground state is in some doubt; see the notes after the results.", "structure": {"cell": {"a": 3.63, "c": 17.055}, "sites": [["Mg", "1a", 0, 0, 0], ["Mg", "2g", 0, 0, 0.2099], ["Mg", "2g", 0, 0, 0.4136], ["Zn", "1d", 0.5, 0.5, 0.5], ["Sn", "2h", 0.5, 0.5, 0.1045], ["Sn", "2h", 0.5, 0.5, 0.3135]], "relaxed_in": "r²SCAN", "starting_structure": "a calculated one from the Alexandria database"}, "values": {"mean_charges_e": {"Mg": 1.48, "Zn": -1.4, "Sn": -1.49}, "charges_of_unlike_sites_e": {"Sn1": -1.46, "Sn2": -1.52}, "mean_basin_volumes_Å3": {"Mg": 7.6, "Zn": 30.4, "Sn": 39.0}, "electrons_outside_the_atoms_per_formula_unit": 0.05}, "ground_state": {"method": "r²SCAN", "program": "our DFT code", "energy_above_hull_meV_per_atom": 167, "magnetic_order": "none"}, "notes_on_the_results": {"notes": ["The density has maxima away from the nuclei, whose 0.05 electrons per formula unit belong to no atom.", "The remaining notes are on the crystal's structure and ground state.", "Started from a learned potential's guess instead, DFT relaxes the crystal into another form, with space group P4/mmm and 22.28 Å³ per atom, which is 32 meV per atom lower, and which the energy above the hull doesn't count."]}, "run_times": {"this_property": ["Our DFT code, r²SCAN single point with Bader charges (10 atoms, 392 k-points): 44 s on 4 vCPUs (Intel Xeon)."]}}